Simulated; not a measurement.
{"formula": "Tl5SbSe4", "space_group": "C2/m", "property": "refractive index and optical absorption", "method": {"name": "r²SCAN with spin–orbit coupling, by independent particles, with the shift that would give HSE06's gap without the coupling, and without excitons, local fields or phonons", "program": "dft", "known_error": "In our tests it missed 15 measured gaps of compounds of Tl, Pb or Bi by 0.4 eV on average, mostly too low, and eight refractive indices were 4% too high."}, "notes": ["Each transition is smeared by 0.1 eV, which limits how well an onset is placed.", "The remaining notes are on the crystal's structure and ground state.", "The ground state's two gaps alone don't show whether spin–orbit coupling has inverted the bands.", "With spin–orbit coupling a gap in r²SCAN+rVV10 is usually too narrow, unless the bands are inverted, so it needn't be nearer the real one than the gap without."], "caution": "The crystal's structure or ground state is in some doubt; see the notes after the results.", "structure": {"cell": {"a": 18.423, "b": 4.259, "c": 8.379, "beta": 113.84}, "sites": [["Tl", "2a", 0, 0, 0], ["Tl", "4i", 0.2951, 0, 0.1849], ["Tl", "4i", 0.3484, 0, 0.7226], ["Sb", "2c", 0, 0, 0.5], ["Se", "4i", 0.1607, 0, 0.5335], ["Se", "4i", 0.4635, 0, 0.2439]], "relaxed_in": "r²SCAN+rVV10", "starting_structure": "a calculated one from the Alexandria database"}, "values": {"refractive_index_at_long_wavelengths": 4.3, "electronic_permittivity": 18.5, "refractive_index_at_589_nm": 4.75, "refractive_index_at_589_nm_by_polarisation": {"at 5° from a": 4.24, "nearly perpendicular to the ab plane": 4.94, "along b": 5.04}, "birefringence_at_long_wavelengths": 0.061, "birefringence_at_589_nm": 0.798, "abbe_number": null, "onset_of_direct_absorption_at_1_per_μm_eV": 0.46, "onset_above_band_gap_eV": 0.1, "onset_of_direct_absorption_at_10_per_μm_eV": 1.32, "direct_absorption_at_589_nm_per_μm": 44, "efficiency_of_an_ideal_solar_cell_0.5_μm_thick_by_direct_absorption_percent": 7.1}, "ground_state": {"method": "r²SCAN+rVV10", "program": "dft", "energy_above_hull_meV_per_atom": 34, "magnetic_order": "none"}, "notes_on_the_results": {"notes": ["Every transition is moved up by 0.15 eV, which without the coupling would make the least direct gap 0.50 eV, as in HSE06. The coupling narrows r²SCAN's least direct gap by 0.11 eV, to 0.24 eV, which the shift makes 0.39 eV. It narrows r²SCAN's band gap by 0.10 eV, and the same change turns the 0.46 eV in HSE06 into 0.36 eV.", "Some polarisation reaches 1 per μm at 0.39 eV, and at 0.57 eV all of them do, a spread of 0.18 eV. The first polarisation lies at 54° from a and the last along b, 90° apart.", "Up to 7 eV, the mean ε₂, smoothed by 0.1 eV, has a peak of 24 at 2.6 eV.", "Light of 589 nm lies above the direct gap, so the index there is the real part of a complex one, which we haven't tested and which can change fast with the wavelength. The mean index doesn't rise from 656 nm to 486, where it is 4.93 and 4.39, so it has no Abbe number.", "Sunlight (AM1.5G) offers 67.6 mA/cm² above the band gap of 0.36 eV, of which a film 500 nm thick on a mirror, with no reflection at its front, absorbs 64.0. With only the radiative loss of a perfect absorber with that gap, a film's efficiency would be 7.1%.", "Without the coupling, by the same functional and shift, absorption would reach 1 per μm at 0.74 eV, which is 0.28 eV above its band gap of 0.46 eV; the spread between polarisations would be 0.78 eV; at 589 nm the absorption would be 34 per μm and the index 4.97; a film's efficiency would be 10.6%.", "The onsets share the error of HSE06's gap. In our tests on 27 semiconductors to which it gave under 1 eV, HSE06 missed the measured gap by 0.2 eV on average.", "The remaining notes are on the crystal's structure and ground state.", "In r²SCAN+rVV10, a gap as narrow as this crystal's is often half the real one, or less."]}, "run_times": {"this_property": ["r²SCAN single point, 2 runs (10 atoms): 14 s (36 k-points) and 28 s (135 k-points) on 4 vCPUs (Intel Xeon).", "r²SCAN single point with band energies (10 atoms, 80 k-points, bands at 132 k-points): 19 s on 16 vCPUs (Intel Xeon).", "r²SCAN single point with band energies (10 atoms, 80 k-points, bands at 27 k-points): 31 s on 4 vCPUs (Intel Xeon).", "HSE06 single point with band energies, 2 runs (10 atoms, 80 k-points): 26 s (bands at 5 k-points) and 37 s (bands at 8 k-points) on 32 vCPUs (Intel Xeon).", "r²SCAN+SOC single point with band energies (10 atoms, 60 k-points, with a search for the band edges over many further k-points): 31 s on 16 vCPUs (Intel Xeon).", "r²SCAN+SOC ground state and band symmetries (10 atoms, 144 k-points): 3.8 min on 16 vCPUs (Intel Xeon).", "r²SCAN+SOC single point with independent-particle optics (10 atoms, 135 k-points, 1,080-point k-mesh for the optics, 250 bands): 11 min on 16 vCPUs (Intel Xeon).", "r²SCAN single point with independent-particle optics (10 atoms, 135 k-points, 1,080-point k-mesh for the optics, 125 bands): 57 s on 16 vCPUs (Intel Xeon).", "r²SCAN single point with independent-particle optics (10 atoms, 135 k-points, 125 bands, k·p interpolation between the k-points): 65 s on 4 vCPUs (Intel Xeon).", "Together these used 5.3 vCPU-hours."]}}